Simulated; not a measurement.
{"formula": "Ru2InSn", "space_group": "Fm-3m", "property": "Mössbauer parameters", "of": {"nucleus": "99Ru"}, "method": {"name": "r²SCAN", "program": "dft", "known_error": "In our tests its isomer shifts missed 11 measured ones by 0.06 mm/s on average, of a range of 1.9."}, "notes": ["The parameters are for atoms at rest. Velocities are for the γ ray of 89.4 keV.", "The isomer shift is against Ru metal, from the density at the nucleus by a straight line that is fitted to the measured shifts of 11 sites. Four of those are complex ions, which we calculated in salts of our own choice.", "The values leave out spin–orbit coupling."], "values": {"sites": {"Ru": {"isomer_shift_mm_per_s": -0.79, "quadrupole_coupling_mm_per_s": 0}}}, "structure": {"cell": {"a": 6.393}, "sites": [["Ru", "8c", 0.25, 0.25, 0.25], ["In", "4a", 0, 0, 0], ["Sn", "4b", 0.5, 0.5, 0.5]], "relaxed_in": "r²SCAN", "starting_structure": "a calculated one from the Alexandria database"}, "ground_state": {"method": "r²SCAN", "program": "dft", "energy_above_hull_meV_per_atom": 62, "magnetic_order": "none"}, "notes_on_the_results": {"notes": ["By Löwdin's projections, Ru's d orbitals hold 7.67 electrons. These counts move charge from anions to cations, so they compare only between sites with like neighbours, and to about 0.03 electron."]}, "run_times": {"this_property": ["r²SCAN single point with electric field gradients, 2 runs (4 atoms): 10 s (18×18×18 k-mesh) and 20 s (25×25×25 k-mesh) on 4 vCPUs (AMD EPYC).", "r²SCAN single point (4 atoms, 15×15×15 k-mesh): 6 s on 4 vCPUs (AMD EPYC).", "Together these used 2.4 vCPU-minutes."]}}